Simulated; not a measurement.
{"formula": "Ag2SeF6", "space_group": "C2/m", "property": "band gap under pressure", "method": {"name": "r²SCAN, from cells of slightly less and more volume with the shape and atoms relaxed, at 0 K", "program": "dft", "known_error": "In our tests of r²SCAN on nine mostly stiff crystals without moments, the gap's dE/d ln V was on average 1.0 eV from the measured one and its dE/dP 7 meV per GPa, though a soft crystal's error per GPa can be many times that."}, "notes": ["The remaining notes are on the crystal's structure and ground state.", "r²SCAN puts Cu's and Ag's filled d levels too high, so such a compound's gap is typically 1 to 2 eV too narrow, and can close."], "caution": "Some of these results are doubtful; see the notes after them.", "structure": {"cell": {"a": 6.747, "b": 7.323, "c": 5.803, "beta": 113.77}, "sites": [["Ag", "4i", 0.3525, 0, 0.6293], ["Se", "2a", 0, 0, 0], ["F", "4i", 0.2938, 0, 0.0199], ["F", "8j", 0.0867, 0.1786, 0.2724]], "relaxed_in": "r²SCAN", "starting_structure": "a calculated one from the Alexandria database"}, "values": {"gap_slope_with_pressure_meV_per_GPa": null, "gap_slope_with_log_volume_eV": null, "least_direct_gap_slope_with_log_volume_eV": null, "hydrostatic_bulk_modulus_GPa": 28.6}, "ground_state": {"method": "r²SCAN", "program": "dft", "energy_above_hull_meV_per_atom": 56, "band_gap_eV": 2.74, "magnetic_order": "none"}, "notes_on_the_results": {"notes": ["With 2% less and more volume (steps of 0.02 in ln V), and the shape and atoms relaxed, the pressure changes by +0.59 and −0.55 GPa, which is a bulk modulus of 28.6 GPa. Each 1% of volume changes a by 0.49%, b by 0.29% and c by 0.58%, and the angles too.", "The r²SCAN gap changes by +17 meV when squeezed and by −1 meV when stretched. Those make no single slope. The squeezed side alone gives a dE/d ln V of −0.87 eV and the stretched side −0.06, and neither counts as a result.", "The least direct gap changes by −11 meV when squeezed and by +25 meV when stretched. Those make no single slope. The squeezed side alone gives a dE/d ln V of 0.57 eV and the stretched side 1.27, and neither counts as a result.", "Its elastic constants didn't settle whether the structure is mechanically stable, and these results are for it with its symmetry kept."]}, "run_times": {"this_property": ["r²SCAN relaxation in a fixed cell, 9 runs (9 atoms, 324 k-points): from 7 s (1 step) to 15 s (5 steps) on 16 vCPUs (AMD EPYC), summing to 1.8 min.", "r²SCAN single point with band energies, 3 runs (9 atoms, bands at 74 k-points): from 11 s (100 k-points) to 12 s (84 k-points) on 4 vCPUs (AMD EPYC), summing to 34 s.", "Together these used 32 vCPU-minutes."]}}